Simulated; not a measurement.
{"formula": "K4B10O15(OH)4", "space_group": "C2/c", "property": "point defect", "of": {"defect": "Cl on O's site", "site": ["O", "8f", 0.019, 0.2063, 0.6299]}, "method": {"name": "DD-RSH-CAM supercell at one k-point, with the atoms held where r²SCAN left them after a search in PBEsol, and corrected for its size", "program": "VASP 6.6.1, with our DFT code for the band gap and the permittivities, and pydefect 0.10.1 for the correction", "known_error": "Seventeen donors' levels were 0.19 eV from measured ones on average, but the six deeper than 0.1 eV were 0.4 off and the worst 1.7."}, "notes": ["Only the nearest neighbours are listed, so longer bonds may be left out.", "In our tests on nine oxides of Zn, Cd or main-group metals, DD-RSH-CAM's gap was always wider than the measured one, by 0.7 eV on average. So this gap may be too wide, and levels may lie nearer one edge or both than is given.", "The remaining notes are on the crystal's structure and ground state.", "The gap in r²SCAN is typically 20 to 30% too narrow, by our tests."], "caution": "Some of these results are doubtful; see the notes after them.", "values": {"host_band_gap_eV": 10.01, "stable_charges": [1, -1], "transition_levels": [{"charges": "+1/-1", "above_valence_band_eV": 7.16, "below_conduction_band_eV": 2.85}]}, "structure": {"cell": {"a": 18.021, "b": 6.852, "c": 13.239, "beta": 95.19}, "sites": [["K", "8f", 0.0611, 0.1333, 0.4326], ["K", "8f", 0.2162, 0.3907, 0.347], ["H", "8f", 0.0625, 0.3428, 0.2239], ["H", "8f", 0.1684, 0.0912, 0.8451], ["B", "8f", 0.036, 0.34, 0.83], ["B", "8f", 0.0828, 0.1569, 0.6879], ["B", "8f", 0.109, 0.3909, 0.9977], ["B", "8f", 0.1303, 0.1645, 0.1453], ["B", "8f", 0.2259, 0.4038, 0.0993], ["O", "4e", 0, 0.5392, 0.25], ["O", "8f", 0.019, 0.2063, 0.6299], ["O", "8f", 0.0731, 0.4598, 0.9104], ["O", "8f", 0.0887, 0.2327, 0.0495], ["O", "8f", 0.0939, 0.2267, 0.233], ["O", "8f", 0.0957, 0.2191, 0.7866], ["O", "8f", 0.136, 0.0474, 0.6455], ["O", "8f", 0.1739, 0.4949, 0.0317], ["O", "8f", 0.2049, 0.0123, 0.8883], ["O", "8f", 0.2089, 0.2414, 0.1503]], "relaxed_in": "r²SCAN", "starting_structure": "a measured one from the Crystallography Open Database"}, "ground_state": {"method": "r²SCAN", "program": "our DFT code", "energy_above_hull_meV_per_atom": 0, "magnetic_order": "none"}, "notes_on_the_results": {"notes": ["Charges from +1 to −1 were calculated, in a supercell of 148 atoms whose images lie 9.6 Å apart. There, at one mean-value k-point, away from Γ, VASP relaxed 15 defect structures with PBEsol, and then, with r²SCAN, the best at each charge that the defect held. A relaxation stops, often at its first step in the second functional, once it is predicted to gain under 4 meV more in the first or 8 meV in the second, and that gain is counted. One that runs out of steps may have up to 50 meV left. The size correction (after Kumagai and Oba) uses a static permittivity of 4.8 to 5.6 by axis. Of three sites it is on the one that is lowest at a charge of +1, by 0.23 and 0.71 eV in PBEsol. Its other charges were started only there, and on another site its levels may differ. Of the ten sites that O has, only three were calculated.", "VASP then ran DD-RSH-CAM on three of the defect's structures and on the perfect cell, with the atoms held. Those are the states that were stable in r²SCAN or might become so, and the hybrid hasn't tested any other charge. The valence-band top is the perfect cell's highest level, moved by r²SCAN's step from its k-point to the true top, and the gap of 10.0 eV is DD-RSH-CAM's by our DFT code. DD-RSH-CAM's share of exact exchange falls from 100% at short range to 43% at long range, which is the inverse of the crystal's electronic permittivity, and is half way between at 0.3 Å.", "As the Fermi level rises through the gap, the defect's charge goes from +1 to −1. (+1/−1) lies 7.16 eV above the valence-band top and 2.85 eV below the conduction-band bottom. It takes more than one electron at once (negative U), and there the charge 0 lies 0.86 eV higher.", "Counting from the valence-band top, the study from r²SCAN's energies, in HSE06's gap of 7.0 eV, has (+1/−1) at 4.80 eV. That puts (+1/−1) 2.21 eV below HSE06's conduction-band bottom.", "At a charge of +1, it has 1 B at 1.80 Å, where O had 2 B at 1.37 to 1.48 Å (of which 1 B is now 2.43 Å away), and lies 0.4 Å off the site. At a charge of −1, it has 1 B at 1.78 Å, where O had 2 B at 1.37 to 1.48 Å (of which 1 B is now 3.09 Å away), and lies 1.1 Å off the site, and one H atom has moved 1.5 Å off its site.", "At a charge of −1, DD-RSH-CAM leaves a force of 1.4 eV/Å, net of any in the perfect cell, on an atom, so that state might gain up to some tenths of an eV by relaxing."]}, "run_times": {"this_property": ["Our DFT code, r²SCAN DFPT permittivity and Born charges with their ground state (74 atoms, 15 k-points, further k-points of its own for the field's response): 52 s on 16 vCPUs (Intel Xeon).", "Our DFT code, RPA@r²SCAN dielectric matrix at one q-point with its ground state (74 atoms, 3 k-points, 3,396 empty bands, 100 eV screening cutoff): 6.5 min on 16 vCPUs (Intel Xeon).", "Our DFT code, DD-RSH-CAM single point (74 atoms, 9 k-points): 2.6 min on 32 vCPUs (Intel Xeon).", "Our DFT code, DD-RSH-CAM's screened stand-in single point with band energies (74 atoms, 9 k-points, bands at 1 k-point): 3.8 min on 32 vCPUs (Intel Xeon).", "Our DFT code, r²SCAN single point (74 atoms, 15 k-points): 25 s on 16 vCPUs (Intel Xeon).", "Our DFT code, HSE06 single point with band energies (74 atoms, 9 k-points, bands at 1 k-point): 3.9 min on 32 vCPUs (Intel Xeon).", "Our DFT code, r²SCAN single point with band energies (74 atoms, 30 k-points, bands at 4 k-points): 21 s on 16 vCPUs (Intel Xeon).", "Our DFT code, r²SCAN DFPT Γ-point phonons, permittivity and Born charges with their ground state (74 atoms, 15 k-points, further k-points of its own for the field's response): 6.8 min on 16 vCPUs (Intel Xeon).", "pydefect, finite-size charge corrections, 15 runs: 1 to 4 s each on 4 vCPUs, summing to 34 s.", "Its runs, timed or not, include those on the perfect crystal, and the semilocal search for the defect's structures."]}}